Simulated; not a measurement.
{"material": "amorphous Hf₅₀Zr₂₇Si₂₃ oxide", "family": "amorphous high-κ oxides", "design": {"base": "Hf", "second": "Zr", "second_percent": 27, "third": "Si", "third_percent": 23, "fourth": null, "fourth_percent": 0, "nitrogen": 0}, "nominal_atomic_percent": {"Hf": 16.67, "O": 66.67, "Si": 7.67, "Zr": 9.0}, "method": "One cell of this glass, which learned potentials quenched from the melt and DFT then relaxed. One cell's values scatter about the glass's. Springs kept the hot anions from pairing. So fast a quench leaves more disorder than a real glass has, and the composition may really crystallise or unmix. VASP then calculated the cells in r²SCAN+rVV10 at one k-point, without spin. A cell counts as relaxed if no force is over 0.15 eV/Å. A learned potential proposes how the ions follow a strain or a field, and directions in which it slides are pinned. That can leave one cell's modulus a fifth too high. The moduli are Voigt's averages, an upper bound. Neighbours are counted within 1.32 times the cation's usual distance to its three nearest anions, and their means are over the cations. The mean bond length averages each kind of bond's median. The formation energy is from the elements' crystals and molecules, whose runs had their own cutoff and k-meshes, with no correction. The electrons' responses are plain r²SCAN's. The spectrum is of independent electrons on a finer mesh, with the empty bands raised by HSE06's shift. Tauc's line is fitted where α is 30,000 to 200,000 per cm, and no gap is given where it ends well below the cells' lowest transitions. The index is at 633 nm, from ε∞ in a finite field, with that spectrum's dispersion.", "check_against_measurements": {"summary": "Against measurements on dense films and bulk glasses of oxides and oxynitrides, this method's mean error, and its root-mean-square error in a change, were: density 1% low and 5% (45 cases); Young's modulus 18% low and 21% (29 cases); index 1% high and 3% (34 cases); dielectric constant κ 3% low and 37% (76 cases); Tauc gap 13% low and 23% (31 cases, and 1 with no value). Over amorphous materials of all sorts, they were 1% high and 2% for 50 bond lengths, and 1% high and 13% for 53 coordination numbers. No formation energy or thermal conductivity was compared.", "properties": {"density": {"bar": "met", "least_change_taken_as_resolved": "12%"}, "Young's modulus": {"bar": "missed, with an error in a change of 21% (23% among films), against a bar of 11% and 64% for predicting no change", "least_change_taken_as_resolved": "26%"}, "refractive index": {"bar": "missed, with an error in a change of 4.1% among films, against a bar of 3.5% and 19% for predicting no change", "least_change_taken_as_resolved": "7%"}, "dielectric constant κ": {"bar": "missed, with an error in a change of 37% (45% among films), against a bar of 15% and 90% for predicting no change", "least_change_taken_as_resolved": "57%"}, "Tauc gap": {"bar": "missed, with an error in a change of 23%, against a bar of 9% and 39% for predicting no change", "least_change_taken_as_resolved": "26%"}, "mean bond length": {"bar": "missed, with an error in a change of 2.7% among films, against a bar of 2% and 22% for predicting no change", "least_change_taken_as_resolved": "4%"}, "mean coordination number": {"bar": "missed, with an error in a change of 13% (15% among films), against a bar of 10% and 69% for predicting no change", "least_change_taken_as_resolved": "17%"}}}, "atoms_in_the_cell": {"Hf": 17, "O": 68, "Si": 8, "Zr": 9}, "density_g_per_cm3": 6.971, "youngs_modulus_gpa": 117.599, "mean_coordination": 5.912, "mean_bond_length_angstrom": 2.041, "formation_energy_ev_per_atom": -3.511, "bulk_modulus_gpa": 104.226, "shear_modulus_gpa": 44.818, "failures": [], "structure_from_the_learned_potential": {"cubic_cell_side_angstrom": 10.79, "positions_angstrom": {"Hf": [[2.882, 9.914, 3.73], [8.611, 4.857, 6.921], [9.938, 10.129, 6.711], [5.159, 9.855, 6.559], [5.981, 4.824, 4.884], [1.345, 1.072, 0.1], [2.637, 5.662, 3.421], [5.061, 2.233, 3.607], [3.168, 9.278, 9.992], [9.498, 7.33, 9.427], [7.667, 1.736, 6.363], [4.661, 1.167, 8.92], [0.176, 7.554, 4.538], [2.065, 1.157, 6.243], [1.533, 2.351, 3.177], [6.761, 1.675, 0.858], [5.341, 6.992, 0.944]], "O": [[9.733, 9.188, 4.862], [1.677, 3.073, 5.364], [4.099, 6.454, 2.373], [7.077, 6.31, 4.16], [6.052, 0.78, 7.308], [3.293, 1.194, 3.535], [0.933, 9.169, 3.428], [1.121, 6.786, 2.603], [8.086, 8.536, 10.451], [4.242, 5.711, 8.504], [3.223, 0.591, 10.247], [0.685, 0.855, 1.996], [7.725, 3.678, 5.518], [2.303, 7.444, 10.695], [5.189, 9.606, 4.3], [8.971, 4.587, 3.026], [8.17, 6.474, 8.12], [0.469, 8.349, 6.426], [4.891, 3.123, 5.507], [4.014, 5.659, 5.192], [2.95, 9.374, 1.797], [3.633, 4.797, 0.265], [1.144, 9.888, 10.657], [7.83, 9.877, 3.255], [10.522, 4.305, 6.906], [2.801, 7.838, 4.591], [3.514, 3.765, 2.917], [6.212, 8.534, 1.702], [5.807, 0.594, 2.389], [8.553, 0.479, 7.764], [9.381, 7.119, 3.067], [0.967, 4.838, 10.55], [6.094, 0.341, 10.206], [0.229, 2.038, 9.623], [2.591, 7.016, 7.097], [4.806, 7.947, 10.003], [10.271, 2.336, 3.631], [9.838, 9.586, 1.791], [3.307, 10.394, 5.831], [9.042, 5.255, 10.319], [2.306, 2.588, 1.113], [1.968, 9.09, 8.448], [4.263, 10.014, 8.325], [6.218, 5.232, 6.948], [4.919, 7.775, 6.464], [0.561, 6.822, 8.624], [1.121, 4.355, 2.725], [1.282, 5.685, 5.18], [1.132, 0.539, 4.492], [9.076, 0.755, 5.363], [6.168, 3.787, 3.244], [6.445, 0.965, 4.733], [7.373, 3.554, 0.257], [8.336, 3.159, 8.027], [9.5, 9.043, 8.4], [6.339, 5.839, 10.06], [8.421, 1.145, 10.452], [2.244, 4.468, 7.535], [9.942, 3.32, 1.138], [7.355, 6.19, 1.405], [5.265, 3.058, 8.889], [3.349, 1.988, 7.557], [0.623, 0.465, 7.261], [10.282, 7.275, 0.552], [4.944, 2.587, 1.178], [9.399, 6.091, 5.299], [6.647, 8.908, 7.882], [8.128, 1.871, 2.39]], "Si": [[8.599, 5.942, 3.889], [1.358, 7.881, 7.667], [3.635, 3.52, 1.233], [9.243, 3.005, 2.592], [6.388, 10.479, 3.621], [7.521, 5.16, 0.141], [3.58, 7.116, 5.83], [1.201, 4.41, 6.26]], "Zr": [[2.434, 5.77, 9.605], [4.32, 3.926, 7.432], [5.96, 6.874, 8.291], [10.031, 10.788, 3.507], [9.276, 2.826, 9.857], [0.961, 8.616, 1.399], [10.738, 5.319, 1.303], [7.659, 10.137, 9.168], [8.205, 8.346, 1.745]]}}, "structure_relaxed_by_dft": {"cubic_cell_side_angstrom": 10.717, "positions_angstrom": {"Hf": [[3.045, 9.664, 3.607], [8.515, 4.871, 6.834], [9.951, 10.166, 6.614], [5.172, 9.852, 6.545], [5.963, 4.737, 4.762], [1.259, 1.096, 0.103], [2.623, 5.585, 3.42], [4.938, 2.097, 3.712], [3.175, 9.255, 9.969], [9.4, 7.359, 9.322], [7.595, 1.771, 6.407], [4.634, 1.237, 8.984], [0.225, 7.567, 4.484], [2.09, 1.089, 6.183], [1.478, 2.321, 3.203], [6.721, 1.666, 0.925], [5.285, 6.952, 0.931]], "O": [[9.7, 9.165, 4.776], [1.759, 3.069, 5.339], [4.167, 6.333, 2.439], [7.013, 6.259, 4.077], [6.156, 0.766, 7.508], [3.172, 1.062, 3.549], [1.054, 9.131, 3.38], [1.159, 6.74, 2.557], [8.015, 8.563, 10.331], [4.235, 5.679, 8.421], [3.127, 0.632, 10.195], [0.599, 0.883, 2.013], [7.679, 3.651, 5.421], [2.269, 7.401, 10.618], [5.081, 9.281, 4.101], [8.888, 4.594, 2.954], [8.092, 6.466, 8.052], [0.529, 8.38, 6.348], [4.97, 3.006, 5.523], [3.996, 5.535, 5.224], [3.03, 9.281, 1.636], [3.583, 4.782, 0.298], [1.081, 9.843, 10.573], [7.759, 9.75, 3.249], [10.413, 4.236, 6.839], [2.786, 7.679, 4.542], [3.533, 3.643, 2.918], [6.155, 8.512, 1.652], [5.77, 0.605, 2.482], [8.66, 0.634, 7.75], [9.357, 7.096, 3.018], [0.946, 4.819, 10.451], [6.039, 0.325, 10.24], [0.224, 2.105, 9.513], [2.553, 6.943, 7.062], [4.772, 7.898, 9.899], [10.197, 2.447, 3.69], [9.771, 9.538, 1.781], [3.316, 10.255, 5.738], [8.973, 5.225, 10.224], [2.247, 2.562, 1.13], [2.002, 9.031, 8.415], [4.264, 10.038, 8.295], [6.209, 5.234, 6.803], [4.872, 7.764, 6.423], [0.513, 6.814, 8.538], [1.138, 4.321, 2.701], [1.261, 5.639, 5.151], [0.881, 0.615, 4.617], [8.892, 0.775, 5.31], [6.139, 3.537, 3.175], [6.188, 0.604, 4.941], [7.329, 3.541, 0.341], [8.206, 3.201, 7.961], [9.411, 9.035, 8.243], [6.279, 5.808, 9.993], [8.347, 1.175, 10.39], [2.197, 4.437, 7.532], [9.892, 3.289, 1.127], [7.302, 6.188, 1.395], [5.29, 3.109, 8.802], [3.382, 1.971, 7.501], [0.729, 0.456, 7.338], [10.167, 7.257, 0.529], [4.857, 2.487, 0.942], [9.326, 6.096, 5.263], [6.623, 8.872, 7.781], [8.193, 1.735, 2.418]], "Si": [[8.557, 5.945, 3.838], [1.353, 7.865, 7.613], [3.604, 3.452, 1.206], [9.185, 3.004, 2.583], [6.286, 10.243, 3.603], [7.462, 5.137, 0.145], [3.571, 7.024, 5.821], [1.181, 4.368, 6.233]], "Zr": [[2.42, 5.745, 9.507], [4.289, 3.908, 7.356], [5.936, 6.864, 8.211], [9.859, 0.1, 3.468], [9.199, 2.86, 9.762], [0.932, 8.569, 1.363], [10.675, 5.298, 1.288], [7.601, 10.204, 9.037], [8.163, 8.305, 1.677]]}}, "run_times": ["melt and quench on the learned potential PET-MAD-S 1.6 (with VASP's single points, to correct its pressure), 6 runs (99 to 102 atoms): 3,841 to 9,156 s each on 4 vCPUs (AMD EPYC, Intel Xeon).", "r²SCAN+rVV10 relaxation in VASP, 6 runs (99 to 102 atoms): 316 to 566 s each on 16 vCPUs (AMD EPYC, Intel Xeon).", "r²SCAN response to a field in VASP, 4 runs (99 to 102 atoms): 726 to 2,453 s each on 16 vCPUs (AMD EPYC).", "r²SCAN+rVV10 force constants in VASP, 4 runs (99 to 102 atoms): 542 to 671 s each on 16 vCPUs (AMD EPYC, Intel Xeon).", "r²SCAN+rVV10 elastic constants in VASP, 6 runs (99 to 102 atoms): 712 to 1,953 s each on 16 vCPUs (AMD EPYC, Intel Xeon).", "HSE06 levels in VASP, 4 runs (99 to 102 atoms): 176 to 293 s each on 16 vCPUs (AMD EPYC, Intel Xeon).", "r²SCAN optical spectrum in VASP, 4 runs (99 to 102 atoms): 448 to 1,290 s each on 16 vCPUs (AMD EPYC)."]}